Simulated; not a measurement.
{"formula": "Fe2Pd3Cu3", "space_group": "Immm", "property": "magnetic moments under pressure", "method": {"name": "r²SCAN, from cells of slightly less and more volume with the shape and atoms relaxed, at 0 K", "program": "dft", "known_error": "In our tests of r²SCAN on three strongly magnetic metals, the net moment's fall with pressure was within 12% of the measured one in two of them, but three times too small in YFe₂, and in 29 crystals whose d ln m/d ln V was 1 or more, another meta-GGA found no magnetic order in half, and typically differed by a factor of two in the rest."}, "notes": ["The remaining notes are on the crystal's structure and ground state.", "r²SCAN puts the magnetic metals Cr, Fe and Co too low in energy beside many of their compounds, so one that has been made can seem unstable, most of all where that element is among its competing phases.", "r²SCAN can give a metal moments that are too large, or that the real one lacks, and can choose the wrong order."], "structure": {"cell": {"a": 3.539, "b": 3.818, "c": 15.436}, "sites": [["Fe", "4i", 0, 0, 0.251], ["Pd", "2a", 0, 0, 0], ["Pd", "4j", 0.5, 0, 0.3711], ["Cu", "2c", 0.5, 0.5, 0], ["Cu", "4j", 0.5, 0, 0.1271]], "relaxed_in": "r²SCAN", "starting_structure": "a calculated one from the Alexandria database"}, "values": {"log_moment_slope_with_log_volume": 0.34, "hydrostatic_bulk_modulus_GPa": 170}, "ground_state": {"method": "r²SCAN", "program": "dft", "energy_above_hull_meV_per_atom": 62, "magnetic_order": "ferromagnetic"}, "notes_on_the_results": {"notes": ["With 2% less and more volume (steps of 0.02 in ln V), and the shape and atoms relaxed, in the same magnetic order, the pressure changes by +3.57 and −3.22 GPa, which is a bulk modulus of 170 GPa. Each 1% of volume changes a by 0.40%, b by 0.29% and c by 0.31%.", "The integral of the spin density's size, which is 0.94 μB per atom, changes by −0.69% when squeezed and by +0.67% when stretched, so d ln m/d ln V is 0.34. The net moment changes by −0.039 and +0.039 μB per formula unit."]}, "run_times": {"this_property": ["r²SCAN relaxation in a fixed cell, 8 runs (8 atoms, 1,125 k-points, spin-polarised): from 16 s to 35 s (both of those: 3 steps) on 16 vCPUs, summing to 3.5 min."]}}